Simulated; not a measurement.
{"formula": "Pd6Cu5In", "space_group": "Cmmm", "property": "Bader charges", "method": {"name": "r²SCAN, with Bader's analysis of the density", "program": "our DFT code", "known_error": "In our tests on over 100 crystals, our DFT code's and VASP's mean charges of an element differed by 0.01 e in the median, and by about 0.3 e at most, in perchlorates, where our DFT code's match a calculation with all the electrons."}, "notes": ["A Bader charge is not an oxidation state: in a salt it's usually smaller, and in an alloy it also counts how the atoms share the space.", "Our own script averages the atoms' charges, and gives any maximum of the density on a bond between two like atoms of a non-metal or metalloid to those atoms.", "Electrons between the atoms, as in an electride, count as an atom's unless the density has a maximum there."], "structure": {"cell": {"a": 4.275, "b": 12.815, "c": 6.074}, "sites": [["Pd", "4k", 0, 0, 0.2394], ["Pd", "8n", 0, 0.3296, 0.2437], ["Cu", "2b", 0.5, 0, 0], ["Cu", "4i", 0, 0.1654, 0], ["Cu", "4j", 0, 0.1687, 0.5], ["In", "2c", 0.5, 0, 0.5]], "relaxed_in": "r²SCAN", "starting_structure": "a calculated one from the Open Quantum Materials Database"}, "values": {"mean_charges_e": {"Pd": -0.32, "Cu": 0.23, "In": 0.81}, "mean_basin_volumes_Å3": {"Pd": 16.1, "Cu": 11.2, "In": 13.8}}, "ground_state": {"method": "r²SCAN", "program": "our DFT code", "energy_above_hull_meV_per_atom": 0, "magnetic_order": "none"}, "run_times": {"this_property": ["Our DFT code, r²SCAN single point with Bader charges (12 atoms, 540 k-points): 74 s on 4 vCPUs (AMD EPYC)."]}}